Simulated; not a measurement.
{"material": "LaH₂ on SiGe(001)", "family": "metallic compounds on silicon and germanium", "design": {"semiconductor": "SiGe", "face": "(001)", "contact": "LaH2"}, "name": "LaH₂ on SiGe(001)", "semiconductor": "SiGe", "semiconductor_face": "(001)", "contact": "LaH2", "contact_structure": "relaxed from COD 1538926", "contact_space_group": "Fm-3m", "spin": "none, so any magnetic order is left out", "terminating_element": null, "segregated_element": null, "method": "Periodic cells of alternating semiconductor and contact, each with two interfaces and its own orientation of the contact, which takes the strain. The learned potential PET-MAD chose each cell's endings and arrangement. Our DFT code then relaxed all but the semiconductor's middle in r²SCAN (PAW, 480 eV). A barrier joins r²SCAN's Fermi level to the bulk's HSE06 band edges through the electrostatic potential in that middle, with spin–orbit coupling in the valence edge. It and the interface energy are means of the cell's two interfaces. The interface energy is against the bulk semiconductor and the strained contact, whose strain energy is the learned potential's, at the chemical potentials given, which are in the middle of any range that is left free, and against the pure element for any added atoms. That with no reservoir has each cell at the potentials that favour it least, of those that the two crystals allow. A relaxation has settled once its forces are under 0.12 eV/Å and the next step promises under 0.03 eV, or once they are under 0.35 eV/Å and two steps have gained under 0.03 eV.", "check_against_measurements": {"summary": "This method failed its comparison with measurements on such contacts. Against published barriers of 12 compound contacts on Si and Ge, half of them sputtered nitrides and most with one reading, it was 0.30 eV off (root mean square). The difference between two contacts was 0.36 eV off, which is worse than the 0.26 eV of predicting none, and had the right sign in only 7 of 18 pairs that differ by 0.2 eV or more. Three of the nitrides, including the worst miss, had an amorphous layer at the interface, which the calculation lacks, but it fails without them too. SiGe and interface energies are unchecked. So these values are this method's, and aren't known to be a real contact's.", "properties": {}}, "notes": ["every interface is clean and at 0 K; the search lets the outer 3 to 4 Å of each crystal mix, which for a reactive metal can take up most or all of the contact, as that may be only 11 Å thick", "the search is short and can miss the lowest arrangement, and the barriers have no image lowering or band bending", "the k-mesh is shifted to leave out the zone's centre, so states at a band's very edge aren't sampled; a negative barrier means that the Fermi level lies in the band, and its size is rough", "VASP supplied the band edges' small steps from the k-mesh to the true extrema, and the spin–orbit shift", "SiGe is an ordered crystal, which stands for the alloy with equal parts"], "caution": "Some of these results are doubtful; see the notes after them.", "electron_barrier_eV": 0.32, "hole_barrier_eV": 0.72, "hse06_band_gap_eV": 1.03, "interface_energy_J_per_m2": -0.33, "interface_energy_with_no_reservoir_J_per_m2": 0.26, "values_are": "means over the cells", "cells_without_a_result": 0, "barrier_standard_error_eV": 0.14, "barrier_standard_error_is": "from the 0.14 eV by which such a contact's cells usually scatter", "chemical_potentials_against_the_elements_eV": {"Si": 0.01, "Ge": 0.01, "La": -1.12, "H": -0.55}, "cells": [{"contact_face": "(100)", "contact_strains_percent": [-2.1, -2.1], "area_angstrom2": 61.5, "formula": "H32Ge36La20Si32", "electron_barrier_eV": 0.32, "hole_barrier_eV": 0.72, "interface_energy_J_per_m2": -0.33, "k_mesh": [4, 4, 1], "largest_force_eV_per_angstrom": 0.107, "relaxation_settled": true, "thickest_mixed_layer_angstrom": 0.0, "contact_atoms": 52, "contact_atoms_over_3.6_angstrom_from_the_semiconductors": 28, "structure_from_the_learned_potential": {"lattice_angstrom": [[7.841, 0.0, 0.0], [0.0, 7.841, 0.0], [-3.911, -0.022, 36.751]], "species": ["La", "La", "La", "La", "H", "H", "H", "H", "H", "H", "H", "H", "La", "La", "La", "La", "Ge", "Ge", "Ge", "Ge", "Si", "Si", "Si", "Si", "Ge", "Ge", "Ge", "Ge", "Si", "Si", "Si", "Si", "Ge", "Ge", "Ge", "Ge", "Si", "Si", "Si", "Si", "Ge", "Ge", "Ge", "Ge", "Si", "Si", "Si", "Si", "Ge", "Ge", "Ge", "Ge", "Si", "Si", "Si", "Si", "Ge", "Ge", "Ge", "Ge", "Si", "Si", "Si", "Si", "Ge", "Ge", "Ge", "Ge", "Si", "Si", "Si", "Si", "Ge", "Ge", "Ge", "Ge", "Si", "Si", "Si", "Si", "Ge", "Ge", "Ge", "Ge", "La", "La", "La", "La", "H", "H", "H", "H", "H", "H", "H", "H", "La", "La", "La", "La", "H", "H", "H", "H", "H", "H", "H", "H", "La", "La", "La", "La", "H", "H", "H", "H", "H", "H", "H", "H"], "cartesian_positions_angstrom": [[7.843, 5.892, -14.784], [0.001, 1.972, -14.784], [3.922, 5.892, -14.784], [3.922, 1.972, -14.784], [7.841, 7.853, -13.373], [3.921, 3.932, -13.373], [3.921, 7.853, -13.374], [7.841, 3.932, -13.374], [1.96, 1.972, -13.35], [5.881, 1.972, -13.35], [1.96, 5.893, -13.35], [5.881, 5.893, -13.35], [5.884, 3.932, -11.864], [1.963, 7.853, -11.864], [5.883, 7.853, -11.864], [1.963, 3.932, -11.864], [7.844, 1.97, -10.452], [3.923, 5.891, -10.452], [3.923, 1.97, -10.452], [7.844, 5.891, -10.452], [1.965, 1.966, -9.041], [5.885, 1.966, -9.041], [5.885, 5.887, -9.041], [1.964, 5.887, -9.042], [1.962, 3.926, -7.631], [5.883, 3.926, -7.631], [5.883, 7.847, -7.631], [1.962, 7.847, -7.631], [3.921, 3.922, -6.247], [3.921, 0.002, -6.247], [0.0, 3.922, -6.247], [0.0, 0.002, -6.247], [3.921, 5.881, -4.852], [3.921, 1.96, -4.852], [0.0, 5.881, -4.852], [0.0, 1.96, -4.852], [5.881, 1.96, -3.465], [5.881, 5.881, -3.465], [1.96, 1.96, -3.465], [1.96, 5.881, -3.465], [5.881, 3.921, -2.079], [5.881, 0.0, -2.079], [1.96, 3.921, -2.079], [1.96, 0.0, -2.079], [0.0, 0.0, -0.693], [0.0, 3.921, -0.693], [3.921, 0.0, -0.693], [3.921, 3.921, -0.693], [0.0, 1.96, 0.693], [0.0, 5.881, 0.693], [3.921, 1.96, 0.693], [3.921, 5.881, 0.693], [1.96, 5.881, 2.079], [1.96, 1.96, 2.079], [5.881, 5.881, 2.079], [5.881, 1.96, 2.079], [1.96, 0.0, 3.465], [1.96, 3.921, 3.465], [5.881, 0.0, 3.465], [5.881, 3.921, 3.465], [3.921, 3.921, 4.852], [3.921, 0.0, 4.852], [7.841, 3.921, 4.852], [7.841, 0.0, 4.852], [3.92, 5.88, 6.241], [3.92, 1.959, 6.241], [7.841, 5.88, 6.243], [7.841, 1.959, 6.243], [1.96, 5.876, 7.635], [1.96, 1.955, 7.636], [5.879, 1.955, 7.635], [5.879, 5.876, 7.635], [1.959, 3.915, 9.017], [5.88, 3.915, 9.016], [1.959, 7.835, 9.016], [5.88, 7.836, 9.016], [3.918, 3.916, 10.428], [-0.002, 3.916, 10.428], [3.918, 7.836, 10.427], [7.839, 7.836, 10.428], [3.917, 1.953, 11.839], [3.916, 5.874, 11.839], [7.837, 1.953, 11.839], [7.837, 5.874, 11.839], [1.962, 7.832, 13.249], [5.882, 3.912, 13.249], [1.962, 3.912, 13.249], [5.882, 7.832, 13.249], [0.002, 3.912, 14.731], [3.922, 3.912, 14.731], [3.922, 7.832, 14.731], [0.002, 7.832, 14.731], [5.884, 5.872, 14.758], [1.964, 5.872, 14.758], [1.964, 1.951, 14.758], [5.884, 1.951, 14.758], [0.005, 5.871, 16.168], [3.926, 1.95, 16.168], [3.926, 5.871, 16.168], [0.005, 1.95, 16.168], [1.964, 5.872, 17.618], [1.964, 1.952, 17.618], [5.884, 5.872, 17.618], [5.884, 1.952, 17.618], [0.005, 7.83, 17.617], [0.005, 3.91, 17.617], [3.926, 7.83, 17.617], [3.926, 3.91, 17.617], [5.888, 3.91, 19.068], [5.888, 7.831, 19.068], [1.968, 3.91, 19.068], [1.968, 7.831, 19.068], [0.006, 3.912, 20.516], [0.006, 7.832, 20.516], [3.927, 3.912, 20.516], [3.927, 7.832, 20.516], [5.889, 5.87, 20.519], [5.889, 1.95, 20.519], [1.968, 5.87, 20.519], [1.968, 1.95, 20.519]]}, "structure_relaxed_in_r2scan": {"lattice_angstrom": [[7.841, 0.0, 0.0], [0.0, 7.841, 0.0], [-3.921, -0.015, 36.688]], "species": ["La", "La", "La", "La", "H", "H", "H", "H", "H", "H", "H", "H", "La", "La", "La", "La", "Ge", "Ge", "Ge", "Ge", "Si", "Si", "Si", "Si", "Ge", "Ge", "Ge", "Ge", "Si", "Si", "Si", "Si", "Ge", "Ge", "Ge", "Ge", "Si", "Si", "Si", "Si", "Ge", "Ge", "Ge", "Ge", "Si", "Si", "Si", "Si", "Ge", "Ge", "Ge", "Ge", "Si", "Si", "Si", "Si", "Ge", "Ge", "Ge", "Ge", "Si", "Si", "Si", "Si", "Ge", "Ge", "Ge", "Ge", "Si", "Si", "Si", "Si", "Ge", "Ge", "Ge", "Ge", "Si", "Si", "Si", "Si", "Ge", "Ge", "Ge", "Ge", "La", "La", "La", "La", "H", "H", "H", "H", "H", "H", "H", "H", "La", "La", "La", "La", "H", "H", "H", "H", "H", "H", "H", "H", "La", "La", "La", "La", "H", "H", "H", "H", "H", "H", "H", "H"], "cartesian_positions_angstrom": [[7.84, 5.888, -14.767], [-0.001, 1.967, -14.767], [3.92, 5.888, -14.767], [3.92, 1.968, -14.767], [7.84, 7.848, -13.364], [3.92, 3.928, -13.364], [3.92, 7.848, -13.364], [7.84, 3.928, -13.364], [1.96, 1.967, -13.293], [5.88, 1.967, -13.293], [1.96, 5.888, -13.293], [5.88, 5.888, -13.293], [5.88, 3.926, -11.815], [1.96, 7.847, -11.815], [5.88, 7.847, -11.815], [1.96, 3.926, -11.815], [7.841, 1.966, -10.455], [3.92, 5.886, -10.455], [3.92, 1.966, -10.455], [7.841, 5.886, -10.455], [1.96, 1.963, -9.031], [5.88, 1.964, -9.031], [5.88, 5.884, -9.031], [1.96, 5.884, -9.031], [1.959, 3.923, -7.638], [5.88, 3.923, -7.638], [5.88, 7.844, -7.638], [1.959, 7.844, -7.638], [3.919, 3.921, -6.248], [3.919, 0.001, -6.248], [-0.001, 3.921, -6.248], [-0.001, 0.001, -6.248], [3.921, 5.881, -4.852], [3.921, 1.96, -4.852], [0.0, 5.881, -4.852], [0.0, 1.96, -4.852], [5.881, 1.96, -3.465], [5.881, 5.881, -3.465], [1.96, 1.96, -3.465], [1.96, 5.881, -3.465], [5.881, 3.921, -2.079], [5.881, 0.0, -2.079], [1.96, 3.921, -2.079], [1.96, 0.0, -2.079], [0.0, 0.0, -0.693], [0.0, 3.921, -0.693], [3.921, 0.0, -0.693], [3.921, 3.921, -0.693], [0.0, 1.96, 0.693], [0.0, 5.881, 0.693], [3.921, 1.96, 0.693], [3.921, 5.881, 0.693], [1.96, 5.881, 2.079], [1.96, 1.96, 2.079], [5.881, 5.881, 2.079], [5.881, 1.96, 2.079], [1.96, 0.0, 3.465], [1.96, 3.921, 3.465], [5.881, 0.0, 3.465], [5.881, 3.921, 3.465], [3.921, 3.921, 4.852], [3.921, 0.0, 4.852], [7.841, 3.921, 4.852], [7.841, 0.0, 4.852], [3.921, 5.88, 6.248], [3.921, 1.96, 6.248], [7.841, 5.88, 6.248], [7.841, 1.96, 6.248], [1.96, 5.879, 7.644], [1.96, 1.958, 7.644], [5.881, 1.958, 7.644], [5.881, 5.879, 7.644], [1.961, 3.918, 9.034], [5.881, 3.918, 9.034], [1.961, 7.839, 9.034], [5.881, 7.839, 9.034], [3.92, 3.917, 10.428], [-0.0, 3.917, 10.429], [3.921, 7.838, 10.428], [7.841, 7.838, 10.428], [3.918, 1.956, 11.854], [3.918, 5.877, 11.854], [7.839, 1.956, 11.854], [7.839, 5.877, 11.854], [1.96, 7.836, 13.215], [5.881, 3.916, 13.215], [1.96, 3.916, 13.215], [5.881, 7.836, 13.215], [-0.0, 3.914, 14.696], [3.92, 3.914, 14.696], [3.92, 7.835, 14.696], [-0.0, 7.835, 14.696], [5.88, 5.876, 14.768], [1.959, 5.876, 14.768], [1.959, 1.955, 14.768], [5.879, 1.955, 14.768], [-0.001, 5.874, 16.172], [3.919, 1.954, 16.172], [3.919, 5.874, 16.172], [-0.002, 1.954, 16.172], [1.959, 5.873, 17.596], [1.959, 1.953, 17.596], [5.879, 5.873, 17.596], [5.88, 1.953, 17.596], [-0.002, 7.834, 17.582], [-0.002, 3.914, 17.582], [3.919, 7.834, 17.582], [3.919, 3.914, 17.582], [5.879, 3.913, 19.047], [5.879, 7.834, 19.047], [1.959, 3.913, 19.047], [1.959, 7.834, 19.047], [-0.002, 3.913, 20.498], [-0.002, 7.833, 20.498], [3.919, 3.913, 20.498], [3.919, 7.833, 20.498], [5.879, 5.873, 20.512], [5.879, 1.952, 20.512], [1.959, 5.873, 20.512], [1.959, 1.952, 20.512]]}}], "notes_on_the_results": {"notes": ["a negative interface energy may mean that the two crystals gain by reacting, or may come from where a free chemical potential was put in its range. The barrier is that of the arrangements found, and another search could give a different one", "the search could add or remove atoms at the chemical potentials given, as if from a reservoir, and the interface energy includes what that gained; had the two crystals been their only source, with pure elements left over, the same cells would give 0.26 J/m², or less if those elements reacted in turn"]}, "run_times": ["structure search with the learned potential PET-MAD, 2 runs (120 to 151 atoms): 921 to 1,451 s each on 16 vCPUs (AMD EPYC).", "r²SCAN relaxation in our DFT code (120 atoms): 69 s on 16 vCPUs (AMD EPYC).", "r²SCAN single point in our DFT code (120 atoms): 313 s on 16 vCPUs (AMD EPYC)."]}